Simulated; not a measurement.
{"series": "B adatoms on faces of Ta", "what_changes": "the face", "about": "These values are gathered from the members' own records, and the series may have further members that aren't given here. A pair of members is compared in the methods that have both. The methods disagree on it if two put it in opposite orders, each by more than any stated margin, and it's otherwise too close to tell if one is within that margin. Signs are counted likewise. A percentage is null where the mean size is within the margin. Agreement between methods doesn't show that they're right.", "quantities": [{"quantity": "barrier for hopping, in the easiest direction, in eV", "methods_and_checks": ["Plane-wave PAW in the DFT code. Sites and paths were searched on a learned potential that was corrected to each member's first method, and were converged in every semilocal one, while any hybrid's values are single points. A barrier for hopping is the highest saddle on the lowest route that was found from the adatom's lowest site to a copy of it, less that site's energy. On flat faces, mostly of metals, r²SCAN+rVV10's barriers have a median error of 26% against 87 measurements, which misses our mark of 20%."], "members": [{"member": "Ta(100)", "r²SCAN+rVV10": 2.193, "PBEsol": 2.136, "RPBE": 2.01}, {"member": "Ta(110)", "r²SCAN+rVV10": 1.075, "PBEsol": 1.065, "RPBE": 1.071}], "agreement": {"margin": 0.02, "all methods": {"on_each_member's_sign": {"agree": 2, "disagree": 0}, "on_each_pair's_order": {"agree": 1, "disagree": 0}}, "PBEsol against r²SCAN+rVV10": {"on_each_member's_sign": {"agree": 2, "disagree": 0}, "on_each_pair's_order": {"agree": 1, "disagree": 0}, "mean_difference": -0.0335, "mean_absolute_difference_as_percent_of_the_mean_size": 2.1, "mean_absolute_difference_in_changes_between_members_as_percent_of_their_mean_size": 4.2}, "RPBE against r²SCAN+rVV10": {"on_each_member's_sign": {"agree": 2, "disagree": 0}, "on_each_pair's_order": {"agree": 1, "disagree": 0}, "mean_difference": -0.0935, "mean_absolute_difference_as_percent_of_the_mean_size": 5.7, "mean_absolute_difference_in_changes_between_members_as_percent_of_their_mean_size": 16.0}}}, {"quantity": "adsorption energy, in eV", "methods_and_checks": ["Plane-wave PAW in the DFT code. Sites and paths were searched on a learned potential that was corrected to each member's first method, and were converged in every semilocal one, while any hybrid's values are single points. An adsorption energy is from the clean slab and the free atom, and is negative where the atom binds. Against 26 measured adsorption energies of metal atoms, nearly all on metals, r²SCAN+rVV10's median error is 26% (0.53 eV; always guessing the measured median gives 15%), and it binds too strongly in 21. That misses our mark of 10%."], "members": [{"member": "Ta(100)", "r²SCAN+rVV10": -7.598, "PBEsol": -7.834, "RPBE": -6.997}, {"member": "Ta(110)", "r²SCAN+rVV10": -6.666, "PBEsol": -6.852, "RPBE": -6.166}], "agreement": {"margin": 0.02, "all methods": {"on_each_member's_sign": {"agree": 2, "disagree": 0}, "on_each_pair's_order": {"agree": 1, "disagree": 0}}, "PBEsol against r²SCAN+rVV10": {"on_each_member's_sign": {"agree": 2, "disagree": 0}, "on_each_pair's_order": {"agree": 1, "disagree": 0}, "mean_difference": -0.211, "mean_absolute_difference_as_percent_of_the_mean_size": 3.0, "mean_absolute_difference_in_changes_between_members_as_percent_of_their_mean_size": 5.4}, "RPBE against r²SCAN+rVV10": {"on_each_member's_sign": {"agree": 2, "disagree": 0}, "on_each_pair's_order": {"agree": 1, "disagree": 0}, "mean_difference": 0.55, "mean_absolute_difference_as_percent_of_the_mean_size": 7.7, "mean_absolute_difference_in_changes_between_members_as_percent_of_their_mean_size": 10.8}}}]}